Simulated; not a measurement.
{"formula": "Mn3Pd12Zn", "space_group": "P4/mmm", "property": "Bader charges", "method": {"name": "r²SCAN, with Bader's analysis of the density", "program": "our DFT code", "known_error": "In our tests on over 100 crystals, our DFT code's and VASP's mean charges of an element differed by 0.01 e in the median, and by about 0.3 e at most, in perchlorates, where our DFT code's match a calculation with all the electrons."}, "notes": ["Sites are numbered by element in the order of the structure's list, and are given only where an element's atoms differ by 0.05 e or more.", "A Bader charge is not an oxidation state: in a salt it's usually smaller, and in an alloy it also counts how the atoms share the space.", "Our own script averages the atoms' charges, and gives any maximum of the density on a bond between two like atoms of a non-metal or metalloid to those atoms.", "Electrons between the atoms, as in an electride, count as an atom's unless the density has a maximum there.", "The remaining notes are on the crystal's structure and ground state.", "r²SCAN can give a metal moments that are too large, or that the real one lacks, and can choose the wrong order."], "caution": "The crystal's structure or ground state is in some doubt; see the notes after the results.", "structure": {"cell": {"a": 3.898, "c": 15.544}, "sites": [["Mn", "1a", 0, 0, 0], ["Mn", "2g", 0, 0, 0.2515], ["Pd", "1c", 0.5, 0.5, 0], ["Pd", "1d", 0.5, 0.5, 0.5], ["Pd", "2h", 0.5, 0.5, 0.2509], ["Pd", "4i", 0, 0.5, 0.1257], ["Pd", "4i", 0, 0.5, 0.3765], ["Zn", "1b", 0, 0, 0.5]], "relaxed_in": "r²SCAN", "starting_structure": "a calculated one from the Alexandria database"}, "values": {"mean_charges_e": {"Mn": 0.97, "Pd": -0.29, "Zn": 0.57}, "charges_of_unlike_sites_e": {"Pd1": -0.32, "Pd2": -0.19, "Pd3": -0.32, "Pd4": -0.32, "Pd5": -0.26}, "mean_basin_volumes_Å3": {"Mn": 10.8, "Pd": 16.0, "Zn": 11.2}}, "ground_state": {"method": "r²SCAN", "program": "our DFT code", "energy_above_hull_meV_per_atom": 15, "magnetic_order": "antiferromagnetic", "kind_of_order_is_decided_in_this_method": false}, "notes_on_the_results": {"notes": ["The remaining notes are on the crystal's structure and ground state.", "The magnetic order is undecided, since the lowest states are too close to rank with confidence."]}, "run_times": {"this_property": ["Our DFT code, r²SCAN single point with Bader charges (32 atoms, 576 k-points, spin-polarised): 2.2 min on 16 vCPUs (AMD EPYC)."]}}